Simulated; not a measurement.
{"formula": "CaAg2S2", "space_group": "P-3m1", "property": "spin–orbit splittings at the band edges", "method": {"name": "r²SCAN with spin–orbit coupling", "program": "dft", "known_error": "In our tests on 11 semiconductors with no atom heavier than tellurium, r²SCAN's split-off energies were typically 5% under the measured ones (in Carrier and Wei, arXiv:cond-mat/0403409), while its gaps are usually too narrow, and its spin splittings have had only one test against measurement (Sakano et al., arXiv:1205.3005)."}, "notes": ["The bands, and so the gap, were made self-consistent with spin–orbit coupling, with no atom moved.", "The crystal has an inversion, which with time reversal keeps every level twofold, so no band's spins are split.", "Coordinates of k are in the reciprocal axes of the conventional cell.", "The remaining notes are on the crystal's structure and ground state.", "r²SCAN puts Cu's and Ag's filled d levels too high, so such a compound's gap is typically 0.6 to 1.1 eV too narrow, and can close."], "structure": {"cell": {"a": 4.175, "c": 6.862}, "sites": [["Ag", "2d", "1/3", "2/3", 0.3811], ["Ca", "1a", 0, 0, 0], ["S", "2d", "1/3", "2/3", 0.7755]], "relaxed_in": "r²SCAN", "starting_structure": "a calculated one, made by putting other elements into a structure from the Materials Project or the Crystallography Open Database and relaxing it with the learned potential PET-OMat"}, "values": {"r²SCAN_gap_without_the_coupling_eV": 1.28, "r²SCAN_gap_with_the_coupling_eV": 1.26, "valence_top_at": "near k = (0.08, 0.07, 0)", "conduction_bottom_at": "Γ", "valence_spin_splitting_meV": 0, "valence_spin_splitting_coefficient_α_eV_Å": 0, "conduction_spin_splitting_meV": 0, "conduction_spin_splitting_coefficient_α_eV_Å": 0}, "ground_state": {"method": "r²SCAN", "program": "dft", "energy_above_hull_meV_per_atom": 21, "magnetic_order": "none"}, "notes_on_the_results": {"notes": ["Without the coupling, neither edge is a threefold level that lies clear of the other bands, so no split-off energy is given."]}, "run_times": {"this_property": ["r²SCAN+SOC single point with band energies (5 atoms, 144 k-points, with a search for the band edges over many further k-points): 8 s on 16 vCPUs (AMD EPYC)."]}}